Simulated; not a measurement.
{"formula": "La2ReO5", "space_group": "I4/m", "property": "Seebeck coefficient against doping and temperature", "of": {"carriers": "holes"}, "method": {"name": "Boltzmann equation at a constant relaxation time, on r²SCAN's bands with spin–orbit coupling", "program": "The DFT code and BoltzTraP2 26.3.1", "known_error": "In our only tests with gaps over 1 eV in r²SCAN, on three oxides and TiCoSb, whose gaps reach 2.2 eV, it fell short of all 14 measured coefficients, typically by a third."}, "notes": ["BoltzTraP2 interpolated the bands from 81 k-points that symmetry leaves distinct, and misses further points near the edges by about 1 meV.", "Each mass is that of one parabolic band with as many holes and the same conductivity or Seebeck coefficient. Those are of the holes alone, and count the undoped crystal's own among them.", "While one sign of carrier conducts, the coefficient depends on how the relaxation time changes with energy, and not on its length. The second set of values has scattering in proportion to the density of states, which in doped crystals missed measurements by more, nearly always falling short, and sometimes had the wrong sign.", "Doping only moves the Fermi level in the static crystal's bands, which is crude at 10²¹ per cm³. Phonon drag and polarons are left out, and whether the crystal can be so doped or so heated isn't calculated.", "The remaining notes are on the crystal's structure and ground state.", "The gap in r²SCAN is typically 20 to 30% too narrow, by our tests.", "With spin–orbit coupling a gap in r²SCAN is usually too narrow, so it needn't be nearer the real one than the gap without."], "caution": "Some of these results are doubtful; see the notes after them.", "structure": {"cell": {"a": 8.943, "c": 6.032}, "sites": [["La", "8h", 0.106, 0.3181, 0], ["Re", "4e", 0, 0, 0.314], ["O", "4d", 0, 0.5, 0.25], ["O", "16i", 0.0947, 0.8134, 0.242]], "relaxed_in": "r²SCAN", "starting_structure": "a calculated one from the Materials Project"}, "values": {"net_doping_per_cm3": [1e+18, 1e+19, 1e+20, 1e+21], "seebeck_coefficient_microvolt_per_K": {"300 K": [753, 554, 355, 148], "600 K": [780, 582, 383, 178], "900 K": [457, 586, 401, 198]}, "seebeck_coefficient_with_scattering_by_density_of_states_microvolt_per_K": {"300 K": [782, 584, 385, 178], "600 K": [800, 602, 403, 195], "900 K": [518, 600, 412, 206]}, "seebeck_coefficient_by_axis_microvolt_per_K": {"a": {"300 K": [753, 554, 356, 159], "600 K": [810, 614, 416, 217], "900 K": [17, 586, 439, 239]}, "c": {"300 K": [753, 554, 355, 147], "600 K": [777, 579, 380, 174], "900 K": [540, 586, 396, 193]}}, "conductivity_over_relaxation_time_1e18_per_ohm_m_s": {"300 K": [0.0059, 0.059, 0.59, 5.8], "600 K": [0.0054, 0.054, 0.54, 5.2], "900 K": [0.012, 0.05, 0.49, 4.7]}, "conductivity_over_relaxation_time_by_axis_1e18_per_ohm_m_s": {"a": {"300 K": [0.00065, 0.0065, 0.065, 0.62], "600 K": [0.00068, 0.0068, 0.068, 0.69], "900 K": [0.0027, 0.0076, 0.073, 0.75]}, "c": {"300 K": [0.016, 0.16, 1.6, 16], "600 K": [0.015, 0.15, 1.5, 14], "900 K": [0.029, 0.14, 1.3, 13]}}, "undoped_seebeck_coefficient_microvolt_per_K": {"600 K": 292, "900 K": 279}, "undoped_seebeck_coefficient_with_scattering_by_density_of_states_microvolt_per_K": {"600 K": 462, "900 K": 361}, "undoped_seebeck_coefficient_by_axis_microvolt_per_K": {"a": {"600 K": -550, "900 K": -227}, "c": {"600 K": 524, "900 K": 407}}, "undoped_conductivity_over_relaxation_time_1e18_per_ohm_m_s": {"600 K": 0.00018, "900 K": 0.0096}, "undoped_conductivity_over_relaxation_time_by_axis_1e18_per_ohm_m_s": {"a": {"600 K": 5.8e-05, "900 K": 0.0029}, "c": {"600 K": 0.00042, "900 K": 0.023}}, "undoped_carriers_of_each_sign_per_cm3": {"600 K": 2.1e+16, "900 K": 1.3e+18}, "fermi_level_below_the_valence_band_top_eV": {"300 K": [-0.18, -0.12, -0.06, 0.02], "600 K": [-0.39, -0.27, -0.15, -0.01], "900 K": [-0.55, -0.42, -0.24, -0.05]}, "conductivity_mass_in_electron_masses": {"300 K": [4.8, 4.8, 4.8, 4.9], "600 K": [5.2, 5.2, 5.2, 5.4], "900 K": [5.8, 5.8, 5.8, 6.0]}, "seebeck_mass_in_electron_masses": {"300 K": [7.5, 7.4, 7.3, 6.0], "600 K": [4.6, 4.6, 4.6, 4.0], "900 K": [3.5, 3.5, 3.5, 3.1]}, "highest_power_factor_over_relaxation_time_1e10_W_per_m_K2_s": {"300 K": 14, "600 K": 17, "900 K": 18}, "doping_at_that_power_factor_per_cm3": {"300 K": 7e+20, "600 K": 9e+20, "900 K": 1e+21}, "seebeck_coefficient_at_that_power_factor_microvolt_per_K": {"300 K": 188, "600 K": 192, "900 K": 198}, "gap_of_these_bands_eV": 1.16}, "ground_state": {"method": "r²SCAN", "program": "dft", "energy_above_hull_meV_per_atom": 0, "magnetic_order": "none"}, "notes_on_the_results": {"notes": ["The undoped crystal's own electrons and holes change the coefficient by 10 μV/K or more up to 10¹⁹ per cm³ at 900 K, and the second set's often at heavier doping and lower temperature too. Those values hang on the gap, and on giving electrons and holes the same relaxation time. r²SCAN usually makes a gap too narrow. HSE06 gives these bands a gap of 1.98 eV.", "The bands have a gap of 1.16 eV, against a gap of 1.30 eV without spin–orbit coupling. r²SCAN puts empty f bands too low and filled ones too high, so these results would be unreliable if the narrow f bands of La lay near a band edge, which this calculation doesn't tell.", "Within 0.3 eV of their top, the valence bands have maxima at the zone-boundary point k = (0.5, 0.5, 0.5) (one valley) and at the zone-boundary point k = (0.5, 0.5, 0.5) (one valley, 0.28 eV lower). Here k is in the reciprocal axes of the conventional cell. Valleys with a barrier of under 15 meV between them count as one.", "The undoped values hang on the gap, and the coefficient above all on the assumption that electrons and holes have the same relaxation time. At 600 K they hold only for a perfect crystal, since a real one's defects can outnumber so few carriers. At 600 K the coefficient can be tens of μV/K off, since the sums count no state over 18 kT from the Fermi level. At 300 K the gap is too wide for the sums to give them.", "The values without an axis are for grains of all orientations side by side. It can conduct under 5% as well in the plane of a and b as it does at best, so the coefficient there is of little use, and a few carriers of the other sign can set it.", "The highest power factor is sought among the dopings of 10¹⁷ to 10²¹ per cm³ that give the coefficient the carriers' own sign, and leave the Fermi level within 0.5 eV of the gap. At 900 K it is still rising at one of those limits."]}, "run_times": {"this_property": ["r²SCAN+SOC single point with band energies, 2 runs (16 atoms, 45 k-points): 17 s (bands at 32 k-points) and 34 s (bands at 77 k-points) on 16 vCPUs (AMD EPYC).", "BoltzTraP2, band interpolation and Boltzmann transport (16 atoms, 5 bands, 81 irreducible k-points): 4 s on 4 vCPUs (AMD EPYC).", "BoltzTraP2, band interpolation and search for valleys (16 atoms, 5 bands, 81 irreducible k-points): 3 s on 4 vCPUs (AMD EPYC).", "Together these used 14 vCPU-minutes."]}}